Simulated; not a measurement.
{"formula": "LaNiRhP2", "space_group": "P4/nmm", "property": "band gap", "method": {"name": "HSE06, without phonons or spin–orbit coupling", "program": "dft", "known_error": "In our tests HSE06 closed several narrow gaps, of up to 0.3 eV, and an optical one of 0.75 eV. A zero can also be false where the real crystal has a lower symmetry."}, "values": {"band_gap_eV": 0.0}, "structure": {"origin_choice": 2, "cell": {"a": 4.113, "c": 9.481}, "sites": [["La", "2c", 0.25, 0.25, 0.2617], ["Ni", "2c", 0.25, 0.25, 0.6083], ["Rh", "2a", 0.75, 0.25, 0], ["P", "2b", 0.75, 0.25, 0.5], ["P", "2c", 0.25, 0.25, 0.8585]], "relaxed_in": "r²SCAN", "starting_structure": "a calculated one from the Open Quantum Materials Database"}, "ground_state": {"method": "r²SCAN", "program": "dft", "energy_above_hull_meV_per_atom": 5, "band_gap_eV": 0.0, "magnetic_order": "none"}, "run_times": {"this_property": ["HSE06 single point with band energies (10 atoms, 147 k-points, bands at 11 k-points): 3.6 min on 16 vCPUs (AMD EPYC)."]}}